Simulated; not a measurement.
{"formula": "MgV2O4", "space_group": "I4_1/a", "property": "thermal expansion", "method": {"name": "the quasi-harmonic approximation to first order (Grüneisen's relation), by finite displacements in r²SCAN+U", "program": "The DFT code for the forces and stresses, with our own scripts for the phonons and their sums", "known_error": "In our test of r²SCAN on 31 insulators without moments, mostly simple and all bonded in three dimensions, the mean coefficient near 300 K was typically 9% from the measured one, and nine in ten were within 20%, while the seven whose axes were compared, all uniaxial, were typically 1 × 10⁻⁶/K off along an axis and 4 at worst, which a crystal that expands more may exceed."}, "notes": ["The phonons are frozen waves at 2 special wavevectors, in supercells of up to 56 atoms, with the crystal pulled and pushed by up to 0.8%.", "The modes and the stiffness are kept as at 0 K, so above 300 K a real crystal's coefficient usually rises further than these do.", "The full quasi-harmonic approximation, which lets the crystal soften as it swells and here, as a simplification, takes each frequency as a straight line in the strain, tends to overshoot in insulators.", "The listed modes are at the volume of 0 K, and their Grüneisen parameters are for pressure from all sides. A single mode's is less sure than a group's, above all at a low frequency.", "Left out are defects, melting and other changes of phase, and any anharmonicity beyond the modes' shift with strain.", "The spins are held in their order of 0 K at every temperature, so the change of volume as that order is lost, as in Invar, is left out too, as is their heat capacity.", "Heat's excitation of an ion's low-lying d or f levels isn't calculated, so where such levels are unequally filled the axes can be far off.", "A mean coefficient is over the directions, and at one temperature unless a range is named. The bulk moduli are Reuss's bound. Those at 0 and 300 K are the static lattice's at those temperatures' volumes, so they have only the softening that comes from swelling. The modes are grouped by frequency, and their Grüneisen parameters are weighted by heat capacity. Those, the thermal pressures and any compliances are at the volume of 0 K with zero-point motion, and the mean coefficient is the thermal pressure over three times the modulus there.", "Wavevectors q are in the reciprocal axes of the conventional cell.", "The remaining notes are on the crystal's structure and ground state.", "In our tests on oxides, the gap in r²SCAN with a U missed measured ones by 0.5 eV on average, and was about as often too wide as too narrow.", "r²SCAN+U can choose the wrong magnetic order, or give one to a crystal that really has none.", "With a U, an order of the d orbitals can distort a crystal far more than it really does."], "caution": "Some of these results are doubtful; see the notes after them.", "values": {"mean_linear_expansion_at_300_K_1e-6_per_K": 5.2, "expansion_by_axis_at_300_K_1e-6_per_K": {"a": 3.8, "b": 3.8, "c": 7.9}, "thermal_pressure_by_axis_at_300_K_MPa_per_K": {"a": 2.5, "b": 2.5, "c": 3.0}, "compliances_at_0_K_per_TPa": {"S11 + S12": 4.7, "S13": -2.72, "S33": 7.29}, "mean_linear_expansion_by_temperature_1e-6_per_K": {"100 K": 0.6, "200 K": 3.4, "300 K": 5.2, "400 K": 6.1, "500 K": 6.6, "700 K": 7.1, "1000 K": 7.4, "1300 K": 7.5}, "mean_linear_expansion_from_300_to_1000_K_1e-6_per_K": 6.8, "fully_quasi_harmonic_expansion_at_300_K_1e-6_per_K": 5.3, "mean_gruneisen_parameter_at_300_K": 0.94, "mean_frequency_by_third_of_the_modes_cm-1": {"lowest": 228, "middle": 394, "highest": 568}, "gruneisen_parameter_by_third_of_the_modes": {"lowest": 0.3, "middle": 1.4, "highest": 1.4}, "part_of_mean_expansion_by_third_of_the_modes_1e-6_per_K": {"lowest": 0.7, "middle": 2.5, "highest": 2.0}, "thermal_pressure_at_300_K_MPa_per_K": 2.7, "zero_point_swelling_percent_of_volume": 0.77, "volume_at_300_K_Å3_per_atom": 10.8, "density_at_300_K_g_per_cm3": 4.18, "static_bulk_modulus_GPa": 176, "bulk_modulus_at_0_K_GPa": 172, "bulk_modulus_at_300_K_GPa": 171, "heat_capacity_at_constant_pressure_at_300_K_J_per_K_mol_atoms": 18.4, "specific_heat_at_300_K_J_per_g_K": 0.679, "calculated_wavevectors": [{"at": "q = (1/2, 1/2, 0)", "percent_of_zone": 50.0, "modes_as_cm-1_and_gruneisen_parameter": [[147, -0.5], [149, -0.5], [150, -0.5], [151, -0.5], [214, 0.18], [220, 0.17], [228, 0.56], [229, 0.53], [244, 0.24], [248, 0.44], [292, 1.07], [293, 1.15], [299, 1.08], [303, 1.01], [335, 0.91], [338, 0.86], [364, 1.5], [365, 1.46], [378, 1.44], [378, 1.6], [386, 1.29], [391, 1.49], [413, 1.61], [413, 1.64], [431, 1.29], [432, 1.4], [434, 1.36], [435, 1.36], [436, 1.28], [438, 1.44], [546, 1.06], [547, 1.02], [553, 1.33], [555, 1.34], [566, 1.68], [571, 1.49], [591, 1.85], [592, 1.86], [631, 1.39], [635, 1.36], [638, 1.36], [648, 1.34]]}, {"at": "q = (0, 0, 1)", "percent_of_zone": 50.0, "modes_as_cm-1_and_gruneisen_parameter": [[145, -0.5], [145, -0.5], [159, -0.5], [163, -0.5], [224, 0.46], [224, 0.46], [232, 0.06], [239, 0.28], [248, 0.8], [248, 0.8], [291, 1.19], [293, 1.16], [304, 0.81], [304, 0.81], [340, 0.88], [340, 0.88], [368, 1.98], [369, 1.9], [382, 1.42], [383, 1.44], [395, 1.38], [395, 1.38], [414, 1.25], [414, 1.25], [430, 1.31], [431, 1.29], [436, 1.28], [436, 1.28], [446, 1.56], [447, 1.53], [541, 0.68], [547, 1.15], [547, 1.15], [549, 1.0], [574, 1.99], [575, 1.8], [591, 1.89], [599, 1.85], [626, 1.44], [626, 1.44], [639, 1.24], [639, 1.24]]}]}, "measured": ["Measured on MgV2O4 (magnesiocoulsonite, spinel, Fd-3m): density 4.31 g/cm³ (natural mineral).", "Measured on MgV2O4 (magnesiocoulsonite, Fd-3m): density 4.31 g/cm³.", "Measured on MgV2O4 (Fd-3m): volume 10.66 Å³/atom (diffraction)."], "structure": {"origin_choice": 2, "cell": {"a": 5.991, "c": 8.342}, "sites": [["Mg", "4a", 0, 0.25, 0.125], ["V", "8d", 0, 0, 0.5], ["O", "16f", 0.0083, 0.0189, 0.7396]], "relaxed_in": "r²SCAN+U (U = 1 eV on V)", "starting_structure": "a measured one from the Crystallography Open Database"}, "ground_state": {"method": "r²SCAN+U", "program": "dft", "energy_above_hull_meV_per_atom": 0, "magnetic_order": "antiferromagnetic"}, "notes_on_the_results": {"notes": ["The wavevectors were chosen by the learned potential PET-OMat, which gives 9.5 × 10⁻⁶/K for the mean coefficient at 300 K, on a structure that the potential relaxed and DFT didn't. DFT's coefficient is far from that, so how much is missed by sampling so few wavevectors isn't known.", "The Grüneisen parameter of each group of modes may be off by 0.4 or more.", "Modes with a negative Grüneisen parameter cancel 6% of what the rest adds to the mean coefficient.", "In DFT the crystal has no imaginary mode at the wavevectors that were calculated for these numbers, near the volume that zero-point motion gives it. It is stable throughout the zone in the learned potential PET-OMat, on a structure that the potential relaxed and DFT didn't.", "A separate calculation of its harmonic spectrum, by frozen waves, found no imaginary mode at its own wavevectors.", "The remaining notes are on the crystal's structure and ground state.", "The crystal's relaxation began in space group Fd-3m with 14 atoms in the primitive cell, and didn't keep that symmetry."]}, "run_times": {"this_property": ["The learned potential PET-OMat, relaxation, and quasi-harmonic phonons in supercells (14-atom unit cell): 3.4 min on 4 vCPUs (AMD EPYC).", "r²SCAN+U single point, 156 runs (spin-polarised): from 13 s (28 atoms, 72 k-points) to 2.6 min (56 atoms, 36 k-points) on 16 vCPUs, summing to 3.1 h.", "Together these used 50 vCPU-hours."]}}